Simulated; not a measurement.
{"step": "Al(C2H5)(Cp)* → Al(Cp)* + C2H5*", "abbreviations": {"Cp": "cyclopentadienyl, C5H5"}, "face": "θ-CuAl₂(001)", "about": "Part of a network of reactions for the thermal atomic layer deposition of CuAl2 on itself. The slab was cut from the crystal at rev-vdW-DF2's lattice (a = 6.044, c = 4.870 Å), and is 7.1 Å thick, with its lowest 55% of atoms held and Al outermost. In rev-vdW-DF2 it had the lowest surface energy of 29 endings of 9 low-index faces that aren't polar, each in its smallest cell, at chemical potentials midway between those of the film's equilibria with its two neighbouring solids. In rev-vdW-DF2's tests of this slab with Cl, CO and an adatom, a finer k-mesh than the energies' moved an energy of adsorption by up to 0.07 eV (5.8%), a wider cell (where the site was the same) by 0.02 eV (1.8%), and more held layers by 0.10 eV (8.0%), where the percentages are of those energies' mean size. The film is taken to be this form of the crystal, though it may grow in another, or be amorphous.", "method": "Plane-wave PAW DFT in our DFT code. rev-vdW-DF2 made the structures and vibrations, from starts that learned potentials proposed, and r²SCAN+rVV10, optB88-vdW and RPBE are single points on those structures. optB88-vdW is close kin to rev-vdW-DF2, so their agreement shows little, and RPBE has no dispersion, so it binds large fragments too weakly. A star marks what is adsorbed. Each fragment is alone in its cell on a clean face, where a film that grows is crowded and rough. Energies are electronic, with no zero-point energy unless they say so. The slab is Al64Cu24, with its lowest 48 atoms held, in a cell of 1.46 nm² by 25 Å, with a dipole correction. Its k-mesh is 3×3 for structures and 3×3 for energies, which are extrapolated from a Gaussian smearing of 0.2 eV. Each energy had a search for lower electronic states. rev-vdW-DF2's also tested for a magnet, and the other methods have spin only where it found one. Wavenumbers are with the slab held still, so by the reduced mass the stretch of a bond to one of its atoms is too low, by up to about half where that atom is much the lighter. Reactants and products are each at their lowest found, and apart, from runs that aren't among those timed here. Atoms count as bonded within 1.22 times the sum of their covalent radii plus 0.1 Å, and hollows of different stacking aren't told apart.", "search": "The learned potential PET-MAD began 18 scans and 40 guesses with the bonds half made, and refined the lowest, which it also tried at 24 other places. Another learned potential climbed from 32 copies of the lowest tops. A second search began from a low pose of Al(C2H5)(Cp)* that DFT had relaxed, and DFT also tried pulling that apart. DFT tried 2 of the lowest paths, and a lower one may exist. Moves between sites and conformers are taken to be faster than the step. One calculator jumped between all these structures, which is the likely cause of any warning on its trajectory's energy.", "known_errors": ["Against 15 barriers of small molecules on Ru, Rh, Ir and NiAl, derived from measurements (three are those of functionals that match molecular beams, one of them RPBE), the mean absolute error was 0.41 eV (46% of the mean size) in rev-vdW-DF2, 0.50 (55%) in r²SCAN+rVV10, 0.35 (39%) in optB88-vdW and 0.16 (18%) in RPBE. On average rev-vdW-DF2 put the 7 from the gas 0.56 eV (77%) too low, the 5 splittings on the surface 0.29 eV (31%) too low and the 3 recombinations 0.28 eV (22%) too high. In rev-vdW-DF2, 29 differences between them of over 0.2 eV (0.87 on average) were 58% off, and 86% had the right sign. So rev-vdW-DF2 missed our pass mark (0.2 eV and 25%, with differences under 50% off and 85% right in sign). RPBE met it. Trends between faces are barely tested. No measured case had a halogen, a precursor or a large ligand, or was on Mo or a silicide.", "In all 26 whole reactions that were checked against tabulated enthalpies (of metal halides, carbonyls and RuO₄), all four methods put the way from the gaseous precursor to the film too far uphill, by a mean 1.6 to 1.9 eV a molecule (47% to 57% of the mean size). Their spread doesn't show this error, and how it's shared among the steps is unknown.", "A random 162 steps were searched again on PET-MAD alone, about three times as hard and from another seed. In rev-vdW-DF2 its top was over 0.1 eV lower (about 14% of a typical barrier) in 24, and that much higher in 11. Only 10 of the lower ones were converged saddles that lead to the products, and those were at most 0.5 eV lower.", "As a test of the program alone, VASP made r²SCAN+rVV10 single points on the same structures for 1099 steps of smaller fragments without spin. Its barriers differed from our DFT code's by a mean 0.004 eV (0.6% of their mean size), and by at most 0.03."], "outcome": "The top is a saddle that was converged on DFT's forces, with a negative curvature along its mode. DFT relaxations from its two sides gave the structures before and after it. Those could stop at 0.05 eV/Å, so either may be a shelf and no true minimum.", "top_above_the_reactants_eV": {"rev-vdW-DF2": 0.37, "r²SCAN+rVV10": 0.3, "optB88-vdW": 0.41, "RPBE": 0.58, "range": "0.28 eV, 67% of their mean size (0.11 eV without RPBE)"}, "reaction_energy_eV": {"rev-vdW-DF2": -0.04, "r²SCAN+rVV10": 0.01, "optB88-vdW": 0.03, "RPBE": -0.45, "range": "0.48 eV, 362% of their mean size (0.07 eV without RPBE)", "signs": "too near zero to tell"}, "rates": {"about": "By transition-state theory, at kT/h over the highest in free energy of the top and the two sides, with no tunnelling, diffusion or count of equivalent paths. Where two fragments meet, a constant is per site, and is to be multiplied by both coverages. The adsorbate's atoms vibrate harmonically on a rigid slab, with imaginary modes and those under 50 cm⁻¹ raised to that, which understates the entropy of what is loosely bound.", "°C": [200, 300, 400], "forward": {"rev-vdW-DF2_zero_point_change_to_the_top_eV": -0.01, "rev-vdW-DF2_prefactor_over_the_top_at_300_°C_per_s": "8.3e+11", "log10_rate_constant_per_s": {"rev-vdW-DF2": [8.1, 8.8, 9.3], "r²SCAN+rVV10": [8.8, 9.4, 9.8], "optB88-vdW": [7.7, 8.4, 8.9], "RPBE": [5.9, 6.9, 7.7], "range": [2.9, 2.5, 2.1], "range_without_RPBE": [1.1, 1.0, 0.9]}}, "backward": {"rev-vdW-DF2_zero_point_change_to_the_top_eV": -0.06, "rev-vdW-DF2_prefactor_over_the_top_at_300_°C_per_s": "1.7e+10", "log10_rate_constant_per_s": {"rev-vdW-DF2": [6.6, 7.2, 7.6], "r²SCAN+rVV10": [7.8, 8.2, 8.5], "optB88-vdW": [6.8, 7.4, 7.8], "RPBE": [0.0, 1.7, 3.0], "range": [7.8, 6.5, 5.5], "range_without_RPBE": [1.2, 1.0, 0.9]}}}, "in_rev-vdW-DF2": {"apart": {"Al(C2H5)(Cp)*": "Al to 2 Al; C to 1 Al (×3)", "Al(Cp)*": "Al to 3 Al", "C2H5*": "C to 1 Al"}, "along_the_path": {"before": {"eV_against_the_top_on_the_structures_mesh": -0.19, "parting_Al1–C2_Å": 2.02, "bonded": "Al to 2 Al and 1 Cu; C to 1 Al (×3)"}, "top": {"eV_against_the_top_on_the_structures_mesh": 0.0, "parting_Al1–C2_Å": 2.61, "bonded": "Al to 4 Al and 1 Cu; C to 1 Al (×3)"}, "after": {"eV_against_the_top_on_the_structures_mesh": -0.05, "parting_Al1–C2_Å": 3.29, "bonded": "Al to 4 Al and 1 Cu; C to 1 Al (×3)"}}, "at_the_top": {"bonds_to_the_slab_Å": {"Al1–Cu(s)": [2.49], "Al1–Al(s)": [2.53, 2.76, 2.82, 3.01], "C2–Al(s)": [2.1], "C9–Al(s)": [2.03], "C17–Al(s)": [2.05]}, "own_bonds_Å": {"C2–C5": 1.53, "Al1–C11": 2.02, "C9–C11": 1.56, "C11–C13": 1.49, "C13–C15": 1.35, "C9–C17": 1.56, "C15–C17": 1.49}, "bader_charge_e": "not given, as its basins were doubtful", "work_function_eV": {"clean": 4.06, "with_it": 3.88}, "d_band_centre_of_the_bonded_atoms_when_clean_eV": -3.8, "largest_move_of_a_slab_atom_Å": 0.61, "wavenumbers_cm-1": "21i 77 88 111 132 166 172 184 202 217 234 244 328 385 438 528 537 596 695 722 766 815 871 876 895 925 934 971 983 986 991 1020 1089 1133 1153 1188 1204 1206 1315 1357 1378 1432 1438 1538 2838 2869 2897 2905 2916 2917 2973 2984 3064 3087", "structure_Å": "Al1 0.00 0.00 1.54; C2 -2.17 1.14 2.42; H3 -1.21 1.19 2.97; H4 -2.46 2.21 2.37; C5 -3.18 0.35 3.26; H6 -3.19 0.68 4.31; H7 -2.98 -0.73 3.25; H8 -4.21 0.47 2.87; C9 -0.91 -2.74 2.09; H10 -1.75 -3.09 2.72; C11 -0.16 -1.56 2.82; H12 -0.72 -1.18 3.69; C13 1.16 -2.13 3.19; H14 1.91 -1.58 3.77; C15 1.32 -3.40 2.75; H16 2.22 -4.00 2.91; C17 0.16 -3.88 1.96; H18 -0.23 -4.85 2.32; Cu(s) -0.34 -0.40 -0.90; Al(s) 0.82 2.01 0.24; Al(s) 1.96 -1.29 -0.04; Al(s) -2.39 0.72 0.37; Al(s) -1.68 -2.17 0.30; Al(s) 0.77 -4.41 0.08"}}, "run_times": ["a search for a fragment's poses with the learned potential PET-MAD (106 atoms): 1,372 s on 16 vCPUs (Intel Xeon).", "a search for a step's saddles with the learned potential PET-MAD, 2 runs (106 atoms): 2,568 to 2,675 s each on 16 vCPUs (AMD EPYC, Intel Xeon).", "rev-vdW-DF2 search for a saddle and its ends in our DFT code, with the learned potential PET-MAD choosing the steps, 4 runs (106 atoms): 515 to 6,098 s each on 16 vCPUs (AMD EPYC, Intel Xeon).", "rev-vdW-DF2 relaxation of a slab in our DFT code (88 atoms): 45 s on 16 vCPUs (AMD EPYC).", "rev-vdW-DF2 single point on a slab in our DFT code, with a search for lower electronic states, 3 runs (88 to 106 atoms): 29 to 310 s each on 16 vCPUs (AMD EPYC).", "r²SCAN+rVV10 single point on a slab in our DFT code, with a search for lower electronic states, 2 runs (88 to 106 atoms): 112 to 168 s each on 16 vCPUs (AMD EPYC).", "optB88-vdW single point on a slab in our DFT code, with a search for lower electronic states, 2 runs (88 to 106 atoms): 32 to 59 s each on 16 vCPUs (AMD EPYC).", "RPBE single point on a slab in our DFT code, with a search for lower electronic states, 2 runs (88 to 106 atoms): 34 to 54 s each on 16 vCPUs (AMD EPYC, Intel Xeon).", "searches for saddles and their ends with a learned potential, and not DFT (106 atoms): 45 s on one shared H100.", "rev-vdW-DF2 force constants of an adsorbate by finite differences in our DFT code, 3 runs (106 atoms): 886 to 1,301 s each on 16 vCPUs (AMD EPYC, Intel Xeon)."]}